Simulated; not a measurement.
{"material": "amorphous SiO₂/largely crystalline HfO₂ with an oxide layer of 50% Eu and 50% La", "family": "dipole layers between amorphous silica and largely crystalline hafnia", "design": {"dopant": "La", "codopant": "Eu", "share": 50}, "added_cations_1e14_per_cm2": {"Eu": 3.63, "La": 3.63}, "method": "Learned potentials made this structure. NEP89 quenched the two films, and PET-MAD relaxed them, and then, with every mass set to 25 u, melted the middle of the stack at 5000 K, held it at 3200 K for 4.5 ps, cooled it to 1400 K in 9 ps and then to 100 K, and relaxed it. r²SCAN in VASP at 420 eV (PAW, Γ point, dipole correction) then relaxed it for up to 12 steps, towards 0.12 eV/Å. Atoms tagged 0 stayed where the potentials put them, and those tagged 2 moved as one body. A threshold shift is the vacuum step of a blank, which is the same stack with a layer of HfO₂, less this stack's. The learned potential is poor for open 4f shells, so it melted Y in place of Eu, and only the DFT relaxation tells the two apart. There Eu is trivalent, with its 4f electrons held in the core, so their levels are left out of the gap. Our DFT code has no PAW file of Eu, Gd or Yb with 4f in the core, so VASP calculated these cells. The undoped ones are our DFT code's.", "check_against_measurements": "This method missed its check: for six elements, differences between mean shifts were 0.32 V off, where 0.25 was allowed and predicting no change gives 0.44. That supports a large change's direction, and not its size. The other quantities are unchecked. No measured shift was compared for Eu.", "limits": "There is no silicon channel, gate metal or fixed charge, and the layer was put at the interface by hand. The potentials have no explicit long-range electrostatics. PET-MAD's energies favour large dipoles more than r²SCAN's do, so it probably exaggerates differences between layers. The slab's free faces can set its gap. The melt's height is fixed by an assumed volume for each oxide, which the added thickness mostly repeats.", "note": "This is one small glass. Its step scatters from glass to glass by 0.6 to 1.2 V, depending on the layer, so only the mean of many is a prediction. A state's shares are of its weight inside VASP's PAW spheres, and another division would give other shares.", "zero_of_the_shifts": "The blank only adds HfO₂ to HfO₂, which should shift nothing, yet its vacuum step lies 0.26 ± 0.05 V from that of the stack with no layer, for an unknown cause. So the zero of these shifts is unsure by about that much, and those from the blank were mostly more negative than the measured ones.", "threshold_shift_of_all_cells_V": {"mean": -0.536, "standard_error": 0.068, "cells": 127, "mean_from_the_stack_with_no_layer": -0.275}, "r2SCAN": {"vacuum_step_hafnia_less_silica_eV": -0.972, "slab_gap_eV": 4.066, "highest_filled_state_shares": {"O": 0.93, "Si": 0.0, "Hf": 0.03, "Eu": 0.03, "La": 0.02}, "lowest_empty_state_shares": {"O": 0.15, "Si": 0.0, "Hf": 0.82, "Eu": 0.0, "La": 0.03}, "threshold_shift_V": -0.718, "largest_force_left_eV_per_angstrom": 1.593, "dopants": {"Eu": {"effective_coordination_number": 5.22, "oxygen_bond_angstrom": 2.289, "share_of_its_oxygens_on_Si": 0.45, "share_of_its_oxygens_on_Hf": 0.55}, "La": {"effective_coordination_number": 5.39, "oxygen_bond_angstrom": 2.446, "share_of_its_oxygens_on_Si": 0.32, "share_of_its_oxygens_on_Hf": 0.73}}, "Si_O_Si_bridges": 43, "oxygens_on_one_Si": 11, "O_O_bonds": 0}, "structure_from_the_learned_potentials": {"cell_angstrom": [10.5, 10.5, 29.0], "elements": "O O O O O O O O O Si O O Si Si O Si Si Si O O O O O O O Si O O O O O Si O O O O O O O O O O Si Si Si O Si O O O Si O O O Si Si O O Si Si Si O Si O Si Si O O Si O Si Si O Hf O O O O O O O Hf Hf O O O Hf Hf O Hf O O O Hf Hf O Hf O O O Hf O O O O O O Hf O O O O Hf O O Hf O Hf Hf O O O O Hf O Hf O O O O O Hf O Hf Hf O Hf Hf O Hf O Hf O O Eu La O O Eu La O Eu La La O O O O O O O O Eu O", "tags": "10010001001010111010110111011000110111100011001000000010111011111011000022212112122111212112221111111212121121222111112212211211122222122122212211111111111111111111", "positions_angstrom": [[2.692, 2.81, 9.955], [7.977, 2.748, 6.763], [0.426, 9.484, 7.346], [1.561, 5.933, 15.698], [2.584, 2.646, 5.636], [4.185, 0.449, 6.097], [9.515, 9.741, 5.159], [1.827, 5.383, 9.893], [2.039, 4.202, 7.662], [7.746, 1.691, 7.959], [5.748, 1.83, 11.667], [6.371, 1.012, 7.502], [2.444, 1.314, 9.388], [0.568, 9.525, 5.719], [7.934, 3.33, 15.821], [5.426, 5.463, 9.58], [1.82, 3.958, 10.777], [9.56, 9.828, 8.133], [6.153, 10.186, 10.141], [1.297, 8.131, 5.222], [8.71, 6.128, 9.997], [3.732, 0.385, 9.717], [8.597, 4.931, 5.522], [0.285, 3.513, 10.932], [7.396, 2.071, 9.508], [5.18, 7.356, 14.73], [0.085, 3.268, 6.134], [6.298, 1.632, 14.551], [6.257, 6.885, 9.968], [8.351, 9.051, 7.378], [9.152, 0.88, 7.963], [5.559, 10.349, 6.755], [5.306, 6.472, 13.325], [7.497, 5.864, 12.121], [2.138, 6.81, 7.397], [1.171, 0.74, 10.239], [9.551, 9.426, 9.689], [8.083, 0.524, 11.428], [6.073, 8.65, 14.875], [9.245, 4.48, 8.106], [2.243, 1.184, 7.788], [7.773, 6.522, 7.473], [7.602, 6.948, 10.886], [3.301, 8.404, 11.82], [9.147, 3.828, 6.597], [1.614, 5.299, 5.339], [6.015, 5.245, 12.57], [8.038, 7.598, 5.136], [1.598, 0.23, 5.386], [6.657, 4.666, 8.733], [1.607, 3.85, 6.144], [4.051, 5.562, 8.656], [10.165, 6.702, 6.502], [6.602, 9.758, 5.615], [6.748, 1.107, 10.683], [1.216, 6.734, 6.062], [1.883, 9.078, 11.414], [6.516, 4.064, 13.564], [4.762, 9.626, 9.537], [2.69, 1.112, 6.219], [7.355, 2.834, 14.345], [2.53, 4.145, 12.224], [8.921, 9.695, 11.152], [4.119, 8.374, 10.357], [1.182, 10.475, 11.68], [8.066, 5.465, 8.653], [5.283, 4.867, 11.136], [10.156, 10.004, 12.185], [8.619, 6.443, 6.1], [5.19, 9.317, 7.987], [2.451, 5.576, 8.41], [8.099, 9.102, 5.766], [5.568, 4.021, 22.046], [4.098, 7.522, 23.434], [2.802, 2.275, 23.809], [4.107, 5.509, 19.845], [5.244, 9.272, 23.859], [0.268, 2.188, 15.952], [7.957, 8.322, 17.843], [8.097, 4.023, 21.857], [5.051, 4.466, 17.521], [6.684, 5.772, 22.337], [1.434, 2.275, 22.334], [2.264, 4.263, 17.744], [2.67, 6.849, 17.788], [4.11, 9.447, 12.758], [1.435, 9.274, 22.332], [9.619, 9.007, 16.671], [10.496, 2.272, 23.86], [9.3, 2.591, 17.226], [6.936, 5.553, 20.229], [2.803, 9.276, 23.806], [2.801, 5.778, 23.808], [4.098, 0.522, 23.436], [0.624, 6.188, 17.391], [4.062, 2.733, 19.413], [3.667, 5.53, 16.468], [8.56, 10.35, 15.494], [9.557, 6.936, 16.26], [6.637, 0.654, 18.09], [8.402, 8.042, 19.757], [2.848, 7.524, 21.849], [4.049, 8.806, 18.838], [5.243, 5.771, 23.859], [9.473, 9.663, 19.996], [8.052, 5.774, 23.813], [6.604, 2.212, 20.266], [7.973, 0.7, 19.566], [0.318, 4.024, 22.047], [9.229, 2.394, 19.44], [0.319, 7.524, 22.046], [10.496, 9.273, 23.859], [9.349, 7.523, 23.439], [1.416, 2.23, 20.174], [7.494, 3.972, 18.369], [8.743, 4.437, 19.811], [3.632, 7.455, 15.261], [2.112, 5.544, 13.636], [4.097, 4.021, 23.437], [8.098, 0.523, 21.855], [6.827, 9.401, 20.245], [8.054, 2.275, 23.814], [8.099, 7.522, 21.855], [2.486, 3.99, 19.711], [1.532, 5.789, 20.161], [6.685, 2.274, 22.339], [0.624, 8.285, 17.835], [1.695, 9.252, 20.253], [9.35, 6.284, 19.308], [2.848, 0.524, 21.85], [5.57, 0.524, 22.047], [9.35, 0.522, 23.438], [0.319, 0.523, 22.043], [1.433, 5.775, 22.333], [5.611, 4.086, 19.357], [5.244, 2.272, 23.864], [6.686, 9.273, 22.337], [0.73, 0.323, 19.449], [5.572, 7.522, 22.046], [9.348, 4.023, 23.441], [8.053, 9.276, 23.812], [3.067, 7.318, 19.722], [2.845, 4.024, 21.853], [10.495, 5.774, 23.862], [10.203, 0.73, 14.313], [7.624, 5.8, 16.834], [5.637, 6.221, 15.832], [2.863, 7.005, 12.492], [6.35, 10.458, 15.992], [4.231, 1.114, 13.188], [3.297, 4.222, 14.98], [2.566, 9.076, 16.701], [2.595, 2.254, 16.476], [4.547, 0.377, 19.638], [0.226, 5.4, 13.264], [8.719, 2.553, 13.489], [2.163, 0.468, 18.073], [0.726, 9.704, 15.557], [3.948, 0.407, 15.826], [9.987, 4.382, 17.759], [9.646, 0.512, 17.94], [1.664, 0.868, 12.938], [9.383, 4.291, 12.213], [8.089, 8.34, 11.487]]}, "structure_after_r2SCAN": {"cell_angstrom": [10.5, 10.5, 29.0], "elements": "O O O O O O O O O Si O O Si Si O Si Si Si O O O O O O O Si O O O O O Si O O O O O O O O O O Si Si Si O Si O O O Si O O O Si Si O O Si Si Si O Si O Si Si O O Si O Si Si O Hf O O O O O O O Hf Hf O O O Hf Hf O Hf O O O Hf Hf O Hf O O O Hf O O O O O O Hf O O O O Hf O O Hf O Hf Hf O O O O Hf O Hf O O O O O Hf O Hf Hf O Hf Hf O Hf O Hf O O Eu La O O Eu La O Eu La La O O O O O O O O Eu O", "tags": "10010001001010111010110111011000110111100011001000000010111011111011000022212112122111212112221111111212121121222111112212211211122222122122212211111111111111111111", "positions_angstrom": [[2.698, 2.799, 9.962], [7.977, 2.748, 6.763], [0.426, 9.484, 7.346], [1.364, 6.449, 15.384], [2.584, 2.646, 5.636], [4.185, 0.449, 6.097], [9.515, 9.741, 5.159], [1.778, 5.34, 9.859], [2.039, 4.202, 7.662], [7.746, 1.691, 7.959], [5.788, 1.833, 11.704], [6.371, 1.012, 7.502], [2.441, 1.32, 9.376], [0.568, 9.525, 5.719], [7.889, 3.728, 15.527], [5.418, 5.481, 9.541], [1.74, 3.902, 10.735], [9.56, 9.828, 8.133], [6.114, 10.166, 10.192], [1.297, 8.131, 5.222], [8.662, 6.128, 10.028], [3.718, 0.375, 9.738], [8.597, 4.931, 5.522], [0.22, 3.37, 10.746], [7.384, 2.062, 9.506], [4.792, 8.146, 14.031], [0.085, 3.268, 6.134], [6.129, 1.933, 14.582], [6.249, 6.921, 9.888], [8.351, 9.051, 7.378], [9.152, 0.88, 7.963], [5.559, 10.349, 6.755], [5.051, 6.787, 12.918], [7.321, 5.98, 12.121], [2.138, 6.81, 7.397], [1.132, 0.723, 10.126], [9.543, 9.392, 9.674], [8.105, 0.517, 11.398], [5.744, 9.452, 14.216], [9.245, 4.48, 8.106], [2.243, 1.184, 7.788], [7.773, 6.522, 7.473], [7.536, 7.009, 10.879], [3.135, 8.198, 11.576], [9.147, 3.828, 6.597], [1.614, 5.299, 5.339], [5.778, 5.454, 12.49], [8.038, 7.598, 5.136], [1.598, 0.23, 5.386], [6.657, 4.666, 8.733], [1.607, 3.85, 6.144], [4.051, 5.562, 8.656], [10.165, 6.702, 6.502], [6.602, 9.758, 5.615], [6.747, 1.107, 10.7], [1.216, 6.734, 6.062], [1.828, 9.056, 11.202], [6.144, 4.344, 13.598], [4.739, 9.617, 9.519], [2.69, 1.112, 6.219], [7.127, 3.122, 14.188], [2.255, 4.107, 12.252], [8.959, 9.698, 11.146], [4.054, 8.308, 10.2], [1.21, 10.468, 11.569], [8.066, 5.465, 8.653], [5.183, 4.906, 11.063], [10.204, 10.036, 12.138], [8.619, 6.443, 6.1], [5.19, 9.317, 7.987], [2.451, 5.576, 8.41], [8.099, 9.102, 5.766], [5.452, 4.725, 21.605], [3.983, 8.225, 22.992], [2.687, 2.978, 23.367], [4.053, 6.174, 19.471], [5.129, 9.975, 23.418], [0.256, 2.768, 15.58], [7.744, 9.076, 17.388], [7.982, 4.726, 21.415], [5.187, 5.447, 17.123], [6.569, 6.475, 21.895], [1.318, 2.978, 21.892], [2.287, 4.892, 17.341], [2.538, 7.456, 17.439], [3.95, 9.036, 12.683], [1.32, 9.977, 21.89], [9.529, 9.446, 16.266], [10.38, 2.975, 23.419], [9.327, 3.177, 16.882], [6.871, 6.247, 19.8], [2.688, 9.98, 23.364], [2.686, 6.481, 23.366], [3.982, 1.225, 22.995], [0.486, 6.764, 17.124], [4.035, 3.448, 18.858], [3.592, 6.279, 16.07], [8.472, 10.73, 15.056], [9.399, 7.452, 15.947], [6.37, 1.307, 17.878], [8.241, 8.689, 19.303], [2.733, 8.227, 21.407], [3.937, 9.439, 18.443], [5.127, 6.474, 23.417], [9.31, 10.298, 19.565], [7.937, 6.478, 23.371], [6.545, 2.977, 19.863], [7.823, 1.364, 19.194], [0.202, 4.728, 21.605], [9.186, 2.982, 19.105], [0.204, 8.227, 21.604], [10.381, 9.977, 23.418], [9.233, 8.226, 22.997], [1.354, 2.95, 19.78], [7.462, 4.585, 17.967], [8.702, 5.095, 19.376], [3.368, 8.092, 14.952], [1.748, 5.644, 13.482], [3.981, 4.724, 22.995], [7.983, 1.227, 21.413], [6.705, 10.048, 19.841], [7.939, 2.978, 23.372], [7.984, 8.226, 21.413], [2.441, 4.643, 19.281], [1.456, 6.45, 19.73], [6.57, 2.977, 21.897], [0.43, 8.821, 17.551], [1.543, 10.024, 19.852], [9.229, 6.951, 18.87], [2.732, 1.227, 21.409], [5.454, 1.227, 21.605], [9.235, 1.225, 22.996], [0.204, 1.227, 21.601], [1.318, 6.478, 21.891], [5.598, 4.792, 18.944], [5.129, 2.976, 23.422], [6.57, 9.976, 21.895], [0.532, 1.057, 19.083], [5.456, 8.226, 21.604], [9.232, 4.726, 22.999], [7.938, 9.979, 23.37], [3.033, 7.917, 19.349], [2.73, 4.727, 21.411], [10.38, 6.477, 23.42], [10.143, 1.218, 13.969], [7.35, 6.225, 16.195], [5.479, 7.152, 15.29], [2.557, 6.85, 12.165], [6.4, 10.694, 15.963], [4.379, 0.82, 13.21], [3.247, 4.808, 14.754], [2.42, 9.656, 16.456], [2.616, 2.846, 16.092], [4.332, 1.057, 19.247], [-0.128, 5.39, 13.081], [8.378, 2.799, 13.192], [1.95, 1.205, 17.726], [0.606, 10.2, 15.247], [3.774, 0.813, 15.541], [10.008, 4.938, 17.551], [9.427, 1.169, 17.524], [1.816, 0.88, 12.736], [9.152, 4.341, 11.78], [8.097, 8.366, 11.484]]}, "run_times": ["melt and quench of 2 cells with the learned potential PET-MAD, 64 runs (164 atoms): 2,066 to 4,894 s each on 4 vCPUs (AMD EPYC, Intel Xeon).", "r²SCAN relaxation in VASP, 127 runs (164 atoms): 2,316 to 6,812 s each on 16 vCPUs (AMD EPYC, Intel Xeon).", "HSE06 single point in VASP, 4 runs (164 atoms): 1,960 to 2,099 s each on 16 vCPUs (AMD EPYC)."]}